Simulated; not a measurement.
{"formula": "RbPHSe3", "space_group": "C2/m", "property": "band gap", "method": {"name": "HSE06, without phonons or spin–orbit coupling, but for the values that name the coupling", "program": "dft", "known_error": "In our tests on 150 semiconductors to which it gave 1 to 4 eV, HSE06 missed the measured gap by 0.3 eV on average, and was up to about 1 eV too narrow in ionic ones."}, "notes": ["Coordinates of k are in the reciprocal axes of the conventional cell."], "structure": {"cell": {"a": 12.679, "b": 7.364, "c": 6.853, "beta": 102.93}, "sites": [["Rb", "4i", 0.1932, 0, 0.7028], ["P", "4i", 0.4763, 0, 0.3304], ["H", "4g", 0, 0.2638, 0], ["Se", "4i", 0.3039, 0, 0.2323], ["Se", "8j", 0.058, 0.2518, 0.2585]], "relaxed_in": "r²SCAN+rVV10", "starting_structure": "a calculated one from the Alexandria database"}, "values": {"band_gap_eV": 1.99, "gap_type": "indirect, but nearly direct", "valence_top_at": "zone-boundary point k = (0, 0, 0.5)", "conduction_bottom_at": "Γ", "least_direct_gap_eV": 2.0, "least_direct_gap_at": "Γ", "band_gap_with_spin_orbit_eV": 1.98}, "ground_state": {"method": "r²SCAN+rVV10", "program": "dft", "energy_above_hull_meV_per_atom": 2, "band_gap_eV": 1.4, "magnetic_order": "none"}, "notes_on_the_results": {"notes": ["The gap with spin–orbit coupling is HSE06's, less the 0.01 eV that the coupling takes from the gap in r²SCAN on this structure."]}, "run_times": {"this_property": ["HSE06 single point with band energies (12 atoms, 48 k-points, bands at 2 k-points): 20 s on 16 vCPUs (AMD EPYC).", "r²SCAN single point, 2 runs (12 atoms): 9 s (30 k-points) and 23 s (135 k-points) on 4 vCPUs (Intel Xeon).", "r²SCAN single point with band energies (12 atoms, 30 k-points, bands at 75 k-points): 9 s on 16 vCPUs (AMD EPYC).", "r²SCAN single point with band energies (12 atoms, 30 k-points, bands at 22 k-points): 28 s on 4 vCPUs (Intel Xeon).", "r²SCAN+SOC single point with band energies (12 atoms, 30 k-points, with a search for the band edges over many further k-points): 21 s on 16 vCPUs (Intel Xeon).", "Together these used 17 vCPU-minutes.", "Of these, the runs added for a study of the band edges with spin–orbit coupling (methods run: r²SCAN, r²SCAN+SOC) used 12 vCPU-minutes.", "A calculation may also rest on runs that weren't added for it."]}}